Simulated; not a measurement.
{"material": "amorphous Ga₁₇Se₈₃", "nominal_atomic_percent": {"Ga": 17.0, "Se": 83.0}, "how_its_cells_were_made": "A learned potential (a NEP) cooled 6 melts of about 100 atoms (starting temperature 1200 K) at 0.7 K/ps, under 0.3 GPa, and another, PET-MAD, annealed them. VASP, in r²SCAN+rVV10 without spin, then relaxed each glass's atoms and volume at 0 K. The melts were cooled under a load, which was chosen to bring six trial glasses near their measured densities. So fast a quench leaves more disorder than a real glass has, and the composition may really crystallise or unmix.", "cell": "Number 2 of 6. One cell's values scatter about the glass's.", "atoms_in_the_cell": {"Ga": 16, "Se": 81}, "structure": {"method": "A learned potential's quench, last relaxed in r²SCAN+rVV10 by our DFT code.", "cubic_cell_side_angstrom": 14.107, "positions_angstrom": {"Ga": [[8.57, 0.69, 4.79], [1.35, 0.68, 5.21], [0.1, 1.19, 8.69], [7.33, 4.16, 4.13], [10.21, 4.29, 5.76], [5.18, 0.43, 5.54], [13.92, 7.32, 5.89], [11.64, 0.97, 6.32], [3.72, 0.42, 8.18], [11.46, 1.56, 2.77], [3.78, 3.43, 4.19], [12.92, 7.51, 9.22], [11.87, 8.31, 3.11], [2.73, 9.37, 5.43], [1.55, 7.02, 2.7], [5.36, 6.99, 2.76]], "Se": [[2.44, 3.53, 2.25], [11.25, 8.97, 8.35], [11.03, 10.12, 4.39], [0.4, 5.14, 11.12], [8.33, 3.55, 2.02], [9.73, 7.12, 11.37], [1.85, 7.01, 10.95], [5.25, 5.29, 4.62], [2.9, 9.32, 7.85], [1.99, 10.39, 13.66], [12.01, 2.91, 4.84], [5.65, 4.5, 0.34], [3.48, 7.54, 1.44], [3.12, 13.46, 1.29], [3.77, 4.2, 11.36], [0.4, 8.8, 10.54], [8.19, 2.81, 5.96], [9.18, 10.54, 2.94], [8.86, 6.11, 4.56], [5.81, 1.33, 7.62], [11.88, 10.98, 11.34], [11.88, 6.28, 0.51], [7.55, 9.27, 9.99], [4.78, 7.86, 7.64], [10.38, 3.6, 11.57], [9.0, 5.3, 12.57], [8.67, 12.79, 0.16], [0.64, 0.83, 2.93], [10.28, 13.36, 5.47], [12.55, 2.85, 9.12], [4.51, 10.32, 4.12], [12.89, 1.4, 13.42], [3.58, 13.42, 10.26], [10.76, 1.46, 8.47], [8.36, 11.26, 12.47], [10.41, 11.88, 1.4], [0.49, 4.85, 2.51], [12.73, 13.68, 3.07], [2.22, 2.44, 8.26], [3.11, 13.34, 6.09], [12.0, 6.19, 11.1], [1.6, 12.26, 9.73], [8.06, 0.77, 10.79], [4.1, 5.61, 7.91], [9.01, 1.24, 2.45], [11.77, 2.84, 0.75], [6.09, 7.89, 11.31], [6.24, 11.16, 9.53], [9.43, 1.65, 12.47], [10.66, 5.36, 7.86], [5.95, 1.13, 13.82], [0.86, 10.58, 4.52], [0.01, 13.8, 10.53], [5.24, 13.08, 0.37], [6.32, 8.83, 3.96], [13.92, 5.92, 7.8], [12.44, 10.9, 9.08], [2.11, 7.03, 5.05], [3.51, 10.1, 11.91], [5.92, 1.49, 11.51], [7.68, 11.65, 6.32], [9.86, 12.15, 10.92], [13.45, 9.71, 6.13], [5.5, 9.33, 13.02], [4.01, 5.69, 13.19], [10.32, 7.82, 1.34], [6.85, 13.02, 4.56], [8.34, 5.68, 8.18], [13.75, 13.96, 6.72], [1.0, 2.35, 13.42], [0.54, 4.61, 13.54], [5.33, 4.71, 9.67], [5.15, 1.63, 3.49], [7.04, 6.19, 1.16], [5.61, 10.9, 7.26], [1.65, 12.7, 13.73], [13.55, 7.81, 13.94], [0.01, 8.86, 1.97], [7.94, 7.23, 6.46], [12.46, 6.33, 4.27], [1.89, 3.01, 5.92]]}}, "density": {"method": "The volume that VASP's r²SCAN+rVV10 gave after the learned potential's quench.", "known_error": "It was about 4% under the measured density in 32 chalcogenide glasses and films.", "g_per_cm3": 4.44}, "thermal_conductivity": {"method": "Calculated by the harmonic theory of Allen and Feldman, in r²SCAN+rVV10 without spin, by our plane-wave PAW DFT code. That relaxed the cell's atoms again at its volume, to 0.003 eV/Å, and found its force constants by perturbation theory, at 420 eV and Γ. They were interpolated to 4×4×4 wavevectors. The long-ranged forces of the Born charges are left out in this cell, where the filled and empty levels at that k-point, which may be a defect's, lie within 0.5 eV, and the levels there are smeared by 0.05 eV. A mode's diffusivity sums its couplings to the others by the heat flux, and we gave that sum's delta function a Gaussian's standard deviation of 0.38 meV, which is four spacings of the lower half of the modes. The modes have Bose–Einstein statistics, and the structure is frozen at every temperature. Anharmonicity, the long free paths of sound waves, any electrons' heat and a film's interfaces are left out.", "known_error": "It usually reads low, and it failed its check on changes. For about 35 chalcogenide glasses and films at room temperature, it gave a median of about 0.75 of the measured value, and 0.6 to 1.15 for eight in ten. Most bulk selenides read about 0.7, as did Ge₂Sb₂Te₅, the best-measured film, while one laboratory's films and two Te-rich glasses mostly read high. It followed the changes among bulk Ge–Ga–Se glasses, but among like tellurides it did worse than assuming none. Other temperatures are unchecked, and many such glasses soften or crystallise below 600 K.", "at_300_k_w_per_m_k": 0.145, "along_x_y_and_z_at_300_k_w_per_m_k": [0.172, 0.116, 0.146], "by_temperature_w_per_m_k": {"100 K": 0.131, "150 K": 0.139, "200 K": 0.142, "250 K": 0.144, "300 K": 0.145, "400 K": 0.146, "500 K": 0.146, "600 K": 0.146}}, "run_times": ["r²SCAN+rVV10 relaxation, perturbation theory and Allen–Feldman sums in our DFT code (97 atoms): 3,145 s on 16 vCPUs (AMD EPYC)."]}